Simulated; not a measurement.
{"formula": "C11H14O2S", "space_group": "P2_1", "property": "refractive index and optical absorption", "method": {"name": "r²SCAN+rVV10 by independent particles, moved to HSE06's gap, without excitons, local fields, phonons or spin–orbit coupling", "program": "dft", "known_error": "In our tests on three crystals of molecules or rare-gas atoms the refractive index was 6 to 9% too high, partly because their relaxed cells are denser than the measured ones."}, "notes": ["Local fields, which are strong in a molecule or a molecular ion, would lower the index most along its bonds, and can halve the birefringence, though they hardly changed a carbonate's.", "The onsets rest on HSE06's gap, which is too narrow in such crystals, and leave out excitons, which lower a real edge and so take back much of that error, or reverse it. In our two tests, that gap lay 0.3 and 0.4 eV above the measured edge of absorption.", "Coordinates of k are in the reciprocal axes of the conventional cell.", "The remaining notes are on the crystal's structure and ground state.", "In a crystal of molecules, the gap in r²SCAN+rVV10 was typically 35 to 45% narrower than by G₀W₀ in our tests."], "values": {"refractive_index_at_long_wavelengths": 1.73, "electronic_permittivity": 2.98, "refractive_index_at_589_nm": 1.75, "refractive_index_at_589_nm_by_polarisation": {"at 42° from a": 1.65, "along b": 1.78, "at 41° from c": 1.83}, "birefringence_at_long_wavelengths": 0.161, "birefringence_at_589_nm": 0.177, "abbe_number": 36, "onset_of_direct_absorption_at_1_per_μm_eV": 5.12, "onset_above_band_gap_eV": 0.1, "onset_of_direct_absorption_at_10_per_μm_eV": 5.92, "direct_absorption_at_589_nm_per_μm": 0, "efficiency_of_an_ideal_solar_cell_0.5_μm_thick_by_direct_absorption_percent": 0.0}, "structure": {"cell": {"a": 7.378, "b": 5.919, "c": 11.153, "beta": 91.54}, "sites": [["C", "2a", 0.0061, 0, 0.3047], ["C", "2a", 0.0843, 0.1863, 0.3837], ["C", "2a", 0.1188, 0.4086, 0.3188], ["C", "2a", 0.1809, 0.9895, 0.9895], ["C", "2a", 0.2185, 0.1499, 0.9028], ["C", "2a", 0.27, 0.7822, 0.9897], ["C", "2a", 0.3435, 0.1025, 0.8154], ["C", "2a", 0.3974, 0.7364, 0.9029], ["C", "2a", 0.4272, 0.3557, 0.2798], ["C", "2a", 0.4346, 0.8961, 0.8148], ["C", "2a", 0.439, 0.1204, 0.3353], ["H", "2a", 0.0108, 0.7245, 0.5454], ["H", "2a", 0.0446, 0.3607, 0.6419], ["H", "2a", -0.0077, 0.4611, 0.2738], ["H", "2a", 0.1075, 0.5697, 0.7485], ["H", "2a", 0.0841, 1.03, 0.0575], ["H", "2a", 0.1046, 0.9313, 0.2432], ["H", "2a", 0.151, 0.3122, 0.904], ["H", "2a", 0.161, 0.5404, 0.3831], ["H", "2a", 0.2429, 0.6565, 0.0579], ["H", "2a", 0.3709, 0.226, 0.7463], ["H", "2a", 0.3965, -0.0107, 0.2715], ["H", "2a", 0.4247, 0.5868, 0.6287], ["H", "2a", 0.4496, 0.4819, 0.3511], ["H", "2a", 0.4681, 0.5758, 0.9052], ["O", "2a", 0.2497, 0.3914, 0.2279], ["O", "2a", 0.2785, 0.8561, 0.4941], ["S", "2a", 0.2934, 0.1025, 0.463]], "relaxed_in": "r²SCAN+rVV10", "starting_structure": "a measured one from the Crystallography Open Database"}, "ground_state": {"method": "r²SCAN+rVV10", "program": "dft", "energy_above_hull_meV_per_atom": 177, "magnetic_order": "none"}, "notes_on_the_results": {"notes": ["Every transition is moved up by 1.07 eV, which makes the least direct gap 5.06 eV, as in HSE06. The band gap in HSE06 is 5.02 eV, and without phonons nothing is absorbed between the two.", "The transition across r²SCAN+rVV10's least direct gap, at the zone-boundary point k = (0.5, 0, 0), is weak: its Kane energy 2|p|²/m is 0.17 eV, as a mean over polarisations. That is summed over the 2 transitions within about 0.03 eV of the lowest. The first transition at that point whose mean Kane energy is 1 eV or more lies 0.59 eV higher.", "Some polarisation reaches 1 per μm at 5.07 eV, and at 5.36 eV all of them do, a spread of 0.30 eV. The first polarisation lies at 26° from c and the last at 35° from a, 82° apart.", "Up to 12 eV, the mean ε₂, smoothed by 0.1 eV, has peaks of 6.1 at 6.4 eV and 1.0 at 7.6 eV.", "The remaining notes are on the crystal's structure and ground state.", "Its volume ends 6% smaller than in the measured structure from which it began. The calculation leaves out thermal and zero-point expansion."]}, "run_times": {"this_property": ["HSE06 single point with band energies (56 atoms, 18 k-points, bands at 6 k-points): 29 s on 16 vCPUs (AMD EPYC).", "r²SCAN+rVV10 single point with independent-particle optics (56 atoms, 36 k-points, 18-point k-mesh for the optics, 201 bands, k·p interpolation between the k-points): 31 s on 16 vCPUs (AMD EPYC).", "r²SCAN+rVV10 single point with independent-particle optics (56 atoms, 36 k-points, 1 k-point for the optics, 81 empty bands): 27 s on 16 vCPUs (AMD EPYC).", "Together these used 23 vCPU-minutes."]}}